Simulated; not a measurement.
{"formula": "BaTaO2N", "space_group": "P4/mmm", "property": "orbital make-up of the electronic states", "method": {"name": "r²SCAN, with Löwdin's projections of the states", "program": "our DFT code", "known_error": "In our tests on 61 crystals, our DFT code and VASP agreed within 0.05 eV on a centre and 1 point on a share nine times in ten, but another choice of orbitals often changes a share by 10 to 60% of itself, and typically moves a centre by 0.1 eV, or by 0.3 for an early metal's d and 0.7 for a metal's p."}, "notes": ["Our DFT code projects the states on free atoms' orbitals, made orthogonal by Löwdin's method, and our own script averages over energy, so counts and shares are approximate.", "A shell's centre is the mean energy of the middle 80% of its filled states, over all its element's atoms, and its marks are the means around their 10% and 90% points. Its count includes its share of the bonds, so a formally empty shell has one too.", "What a shell has below the lowest energy that is counted, as in the 2s bands of N, O and F, is left out, so its count can be short.", "Energies are from the valence-band top, and states are counted down to −12 eV, or −17 for Ba 5p. A shell may have gaps between its marks, so its centre is a mean and needn't be a level. Weight in a distant band can pull a mark far out, and the centre too.", "The shares of the highest filled and the lowest empty state are means over any states that are degenerate with them. Those within 0.3 eV can differ, since a flatter band nearby can outweigh that state.", "The rest of the states lies in shells that aren't named, such as most elements' outer s, or in no orbital, as between the atoms. Most metals' empty p shells aren't projected on, so their neighbours' counts and shares take in part of that weight.", "The empty d shell of Ba is projected on for the shares, and not for the counts.", "The d shell of Ba is wide enough to take in part of the neighbours' states, so its weight in the filled states can be too high.", "These states are calculated without spin–orbit coupling, which would split Ba 5p and Ta 5d."], "structure": {"cell": {"a": 4.101, "c": 4.104}, "sites": [["Ba", "1a", 0, 0, 0], ["Ta", "1d", 0.5, 0.5, 0.5], ["O", "2e", 0, 0.5, 0.5], ["N", "1c", 0.5, 0.5, 0]], "relaxed_in": "r²SCAN", "starting_structure": "a calculated one from the Materials Project"}, "values": {"filled_shells": {"Ba 5p": {"electrons_per_atom": 5.9, "centre_eV": -11.67, "lower_mark_eV": -12.5, "upper_mark_eV": -9.6}, "Ta 5d": {"electrons_per_atom": 2.5, "centre_eV": -4.37, "lower_mark_eV": -7.0, "upper_mark_eV": -1.5}, "O 2p": {"electrons_per_atom": 5.0, "centre_eV": -4.23, "lower_mark_eV": -6.3, "upper_mark_eV": -2.3}, "N 2p": {"electrons_per_atom": 4.4, "centre_eV": -1.75, "lower_mark_eV": -4.6, "upper_mark_eV": -0.5}}, "shares_within_0.3_eV_of_the_valence_band_top_percent": {"N 2p": 81, "O 2p": 10, "Ta 5d": 4, "Ba 5d": 1, "the rest": 4}, "shares_within_0.3_eV_of_the_conduction_band_bottom_percent": {"Ta 5d": 91, "Ba 5d": 6, "O 2p": 2, "the rest": 1}, "shares_of_the_highest_filled_state_percent": {"N 2p": 84, "O 2p": 12, "the rest": 3}, "shares_of_the_lowest_empty_state_percent": {"Ta 5d": 92, "Ba 5d": 8}}, "ground_state": {"method": "r²SCAN", "program": "our DFT code", "energy_above_hull_meV_per_atom": 76, "magnetic_order": "none"}, "notes_on_the_results": {"notes": ["The highest energy at which Ba 5p holds most of the states is −10.61 eV, and the next band begins 3.45 eV above that.", "The remaining notes are on the crystal's structure and ground state.", "The crystal lies 76 meV per atom above another structure of this formula, one from our own calculations in space group P3_121.", "At its size, the gap in r²SCAN is typically 20 to 40% too narrow, by our tests, and can be under half the real one."]}, "run_times": {"this_property": ["Our DFT code, r²SCAN single point with density of states, 2 runs (5 atoms, 7×7×7 k-mesh, 14×14×14 k-mesh for the density of states): 11 to 12 s each on 4 vCPUs (AMD EPYC).", "Of these, the runs added for the analysis of the shells (methods run: r²SCAN) used 44 vCPU-seconds.", "Of these, the runs added for the analysis of the band edges (methods run: r²SCAN) used 48 vCPU-seconds.", "A calculation may also rest on runs that weren't added for it."]}}